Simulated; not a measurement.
{"formula": "TbCd3", "space_group": "Cmcm", "property": "Bader charges", "method": {"name": "r²SCAN, with Bader's analysis of the density", "program": "our DFT code", "known_error": "In our tests on ten compounds of lanthanides with 4f in the core, our DFT code's charge on the lanthanide was 0.03 to 0.08 e higher than VASP's, and no other element's differed by more."}, "notes": ["Sites are numbered by element in the order of the structure's list, and are given only where an element's atoms differ by 0.05 e or more.", "A Bader charge is not an oxidation state: in a salt it's usually smaller, and in an alloy it also counts how the atoms share the space.", "Our own script averages the atoms' charges, and gives any maximum of the density on a bond between two like atoms of a non-metal or metalloid to those atoms.", "Electrons between the atoms, as in an electride, count as an atom's unless the density has a maximum there.", "The remaining notes are on the crystal's structure and ground state.", "Tb is calculated as trivalent, with its 4f electrons held in the core, so their moment and levels are left out. Its PAW file is pslibrary's, regenerated with an added f projector that was set by agreement with VASP."], "values": {"mean_charges_e": {"Tb": 1.42, "Cd": -0.47}, "charges_of_unlike_sites_e": {"Cd1": -0.37, "Cd2": -0.52}, "mean_basin_volumes_Å3": {"Tb": 19.3, "Cd": 24.6}}, "structure": {"cell": {"a": 7.028, "b": 10.953, "c": 4.845}, "sites": [["Tb", "4c", 0, 0.1394, 0.25], ["Cd", "4c", 0, 0.6732, 0.25], ["Cd", "8g", 0.2161, 0.4077, 0.25]], "relaxed_in": "r²SCAN", "starting_structure": "a measured one from the Crystallography Open Database"}, "ground_state": {"method": "r²SCAN", "program": "our DFT code", "energy_above_hull_meV_per_atom": 0, "magnetic_order_without_4f_moments": "none"}, "run_times": {"this_property": ["Our DFT code, r²SCAN single point with Bader charges (8 atoms, 480 k-points): 35 s on 4 vCPUs (AMD EPYC)."]}}